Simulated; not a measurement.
{"formula": "C11H7Co2N3O7", "space_group": "P-1", "property": "relaxed structure and formation energy", "method": {"name": "r²SCAN+rVV10", "program": "dft", "known_error": "On molecular and organic crystals with hydrogen in our tests, none with a Hubbard U, it put 14 formation energies 0.1 eV per atom below their measured enthalpies, and made volumes 5% too small, on average. Its competing phases and elements may have used any of our builds. Put on one zero, their energies agreed within 0.13 meV per atom in nine of ten, but about one magnetic run in fifty ended in another state."}, "notes": ["The hull is built from a list of measured and predicted phases of these elements, in the same method. Most of those were relaxed by a learned potential and then loosely by DFT, which in a few left the potential's cell as it was.", "In our tests the cohesive energies of 22 transition metals missed by 0.4 eV per atom on average, and a compound carries its elements' errors in proportion.", "The formation energy leaves out zero-point energy, which matters with so much hydrogen.", "An organic compound can lie far above the hull and still keep, since its bonds change only over high barriers.", "The groups are judged by their atoms' distances, and leave out bonds to metals.", "A label such as Co1 counts that element's sites, in the structure's order.", "The formation energy is relative to ferromagnetic fcc Co (lower in r²SCAN+rVV10 than its usual form), graphite, O₂ molecules, N₂ molecules and H₂ molecules.", "Our list of phases has no other structure of this formula, so none was compared.", "Without a U, the gap in r²SCAN+rVV10 of a compound with moments on an open d shell can be several times too narrow.", "r²SCAN+rVV10 can choose the wrong magnetic order, or give one to a crystal that really has none."], "caution": "Some of these results are doubtful; see the notes after them.", "structure": {"cell": {"a": 7.652, "b": 9.275, "c": 9.639, "alpha": 64.76, "beta": 88.07, "gamma": 73.77}, "sites": [["Co", "1a", 0, 0, 0], ["Co", "1f", 0.5, 0, 0.5], ["Co", "2i", 0.223, 0.2815, 0.1583], ["C", "2i", 0.1593, 0.537, 0.8292], ["C", "2i", 0.1789, 0.7512, 0.5665], ["C", "2i", 0.1971, 0.5845, 0.6647], ["C", "2i", 0.2126, 0.969, 0.3067], ["C", "2i", 0.218, 0.7961, 0.4141], ["C", "2i", 0.2365, 0.0024, 0.7444], ["C", "2i", 0.2504, 0.4639, 0.6088], ["C", "2i", 0.264, 0.676, 0.3587], ["C", "2i", 0.2763, 0.5109, 0.4536], ["C", "2i", 0.3125, 0.3864, 0.3884], ["C", "2i", 0.3911, 0.8131, 0.9499], ["O", "2i", -0.0066, 0.7579, 0.1322], ["O", "2i", 0.0538, 0.644, 0.8649], ["O", "2i", 0.1796, 0.0223, 0.1636], ["O", "2i", 0.2457, 0.0633, 0.3619], ["O", "2i", 0.2393, 0.388, 0.9255], ["O", "2i", 0.2457, 0.4399, 0.2496], ["O", "2i", 0.4004, 0.24, 0.475], ["N", "2i", 0.2274, 0.9301, 0.8974], ["N", "2i", 0.3939, 0.9344, 0.7046], ["N", "2i", 0.4947, 0.8128, 0.8372], ["H", "2i", 0.1118, 0.2617, 0.903], ["H", "2i", 0.0923, 0.6542, 0.1574], ["H", "2i", 0.1369, 0.8439, 0.6103], ["H", "2i", 0.13, 0.1052, 0.6625], ["H", "2i", 0.2665, 0.3339, 0.6845], ["H", "2i", 0.2931, 0.7131, 0.2403], ["H", "2i", 0.438, 0.7291, 0.0686]], "relaxed_in": "r²SCAN+rVV10", "before_relaxation": {"source": "a measured one from the Crystallography Open Database", "space_group": "P-1", "cell": {"a": 7.874, "b": 9.256, "c": 9.669, "alpha": 65.78, "beta": 87.63, "gamma": 73.65}, "sites": [["Co", "1a", 0, 0, 0], ["Co", "1f", 0.5, 0, 0.5], ["Co", "2i", 0.2406, 0.2765, 0.1614], ["C", "2i", 0.156, 0.5452, 0.8338], ["C", "2i", 0.1743, 0.7532, 0.5711], ["C", "2i", 0.1928, 0.5883, 0.6715], ["C", "2i", 0.2094, 0.9675, 0.3129], ["C", "2i", 0.2124, 0.7947, 0.4218], ["C", "2i", 0.2387, 0.0106, 0.7438], ["C", "2i", 0.247, 0.4662, 0.6174], ["C", "2i", 0.2599, 0.6749, 0.3674], ["C", "2i", 0.2734, 0.5078, 0.4649], ["C", "2i", 0.3172, 0.3792, 0.3998], ["C", "2i", 0.3887, 0.8411, 0.9461], ["O", "2i", 0.0245, 0.7465, 0.0973], ["O", "2i", 0.0356, 0.6485, 0.8649], ["O", "2i", 0.1723, 0.0172, 0.1748], ["O", "2i", 0.2481, 0.0598, 0.368], ["O", "2i", 0.2496, 0.4099, 0.9317], ["O", "2i", 0.2515, 0.4277, 0.2658], ["O", "2i", 0.4114, 0.2393, 0.4832], ["N", "2i", 0.227, 0.9508, 0.8921], ["N", "2i", 0.3943, 0.9428, 0.7063], ["N", "2i", 0.4912, 0.8334, 0.8394], ["H", "2i", 0.0784, 0.2679, 0.8915], ["H", "2i", 0.083, 0.7014, 0.1841], ["H", "2i", 0.1357, 0.836, 0.6059], ["H", "2i", 0.1472, 0.0918, 0.6732], ["H", "2i", 0.2659, 0.3558, 0.6841], ["H", "2i", 0.2835, 0.7032, 0.266], ["H", "2i", 0.4232, 0.7776, 0.0493]]}}, "values": {"formation_energy_eV_per_atom": -0.507, "energy_above_hull_meV_per_atom": 179, "cohesive_energy_eV_per_atom": 5.36, "band_gap_eV": 1.61, "gap_is_direct": false, "least_direct_gap_eV": 1.66, "density_g_per_cm3": 2.31, "volume_Å3_per_atom": 9.85, "magnetic_order": "ferrimagnetic", "kind_of_order_is_decided_in_this_method": false, "net_moment_μB_per_formula_unit": 3.0, "covalent_groups_of_non_metals_per_formula_unit": {"C9H3O6": 1, "C2H2N3": 1, "H2O": 1}, "dimensions_of_bonding": 3, "is_polar": false, "nearest_neighbours_Å": {"O–H": 0.97, "C–H": 1.08, "C–O": 1.25, "C–N": 1.32, "C–C": 1.39, "Co–N": 2.02, "Co–O": 2.02}, "neighbours": {"Co1 and Co2": "2 N at 2.02 to 2.06 Å and 4 O at 2.05 to 2.24 Å [CoN₂O₄ octahedron, angles 81 to 99°]", "Co3": "5 O (4 at 2.02 to 2.10 and 1 at 2.50 Å) and 1 N at 2.09 Å", "C1, C4 and C10": "2 O at 1.25 to 1.28 Å (120 to 126° apart) and 1 C at 1.48 to 1.50 Å", "C2, C7 and C8": "1 H at 1.08 Å and 2 C at 1.39 to 1.40 Å (C–C–C 120 to 121°)", "C3, C5 and C9": "3 C at 1.39 to 1.50 Å", "C6 and C11": "1 H at 1.08 Å and 2 N at 1.32 to 1.35 Å (N–C–N 112°)", "O1": "2 H at 0.97 and 0.98 Å (104° apart) and 1 Co at 2.07 Å", "O2, O5, O6 and O7": "1 C at 1.25 to 1.28 Å and 1 Co at 2.02 to 2.05 Å (C–O–Co 122 to 146°)", "O3": "1 C at 1.26 Å and 2 Co at 2.24 and 2.50 Å", "O4": "1 C at 1.28 Å and 2 Co at 2.10 and 2.18 Å", "N1": "2 C at 1.34 and 1.35 Å (103° apart) and 1 Co at 2.06 Å", "N2 and N3": "1 C at 1.32 Å, 1 N at 1.36 Å (C–N–N 106 to 107°) and 1 Co at 2.02 to 2.09 Å", "H1 and H2": "1 O at 0.97 to 0.98 Å, facing 1 O at 1.80 to 1.84 Å (O–H···O 155 to 165°)", "H3, H4, H5, H6 and H7": "1 C at 1.08 Å"}, "shortest_distances_of_other_pairs_Å": {"Co–C": 2.65, "Co–Co": 3.49}, "lowest_mixture_of_other_formulas": [{"formula": "NH4CH2O2N", "space_group": "Ibam", "share_of_atoms": 0.428, "formation_energy_eV_per_atom": -0.731, "structure_is_from": "the Materials Project"}, {"formula": "C", "share_of_atoms": 0.288}, {"formula": "CoCO3", "space_group": "R-3c", "share_of_atoms": 0.2, "formation_energy_eV_per_atom": -1.426, "structure_is_from": "the Materials Project"}, {"formula": "Co3O4", "space_group": "Fd-3m", "share_of_atoms": 0.062, "formation_energy_eV_per_atom": -1.409, "structure_is_from": "the Materials Project"}, {"formula": "N2", "space_group": "P4_2/mnm", "share_of_atoms": 0.022, "formation_energy_eV_per_atom": -0.047, "structure_is_from": "the Materials Project"}], "energy_above_that_mixture_meV_per_atom": 179}, "measured": ["Measured at an unlisted temperature: a = 7.874 Å, b = 9.256 Å, c = 9.669 Å, α = 65.78°, β = 87.63° and γ = 73.65° (Teng et al., Zeitschrift für Kristallographie - New Crystal Structures, 2017; COD 8106419). The relaxed volume is 3.8% smaller. In the measured cell, the relaxed fractional coordinates put the farthest atom 0.58 Å from its measured place."], "notes_on_the_results": {"notes": ["DFT reaches this structure both by itself and after a learned potential has taken the relaxation's first steps. No distortion of lower symmetry was looked for, except any that an order of spins or orbitals brings, so the crystal may be unstable against one.", "The crystal's relaxation moved far from the starting structure.", "Through their 4 O and 2 N, Co1 and Co2 each share corners with 2 Co (Co–O–Co 109 to 128°). Through its 5 O and 1 N, Co3 shares corners with 2 Co (Co–O–Co 109 to 128°). That count leaves out C.", "The magnetic order is undecided, since the lowest states are too close to rank with confidence.", "The band gap runs from the top of the valence bands at the zone-boundary point k = (0, 0.5, 0) in the minority spin to the bottom of the conduction bands at the zone-boundary point k = (0, 0, 0.5) in the other. The least direct gap within one spin lies at the zone-boundary point k = (0, 0.5, 0). Here k is in the reciprocal axes of the conventional cell."]}, "run_times": {"relaxation_and_ground_state": ["The learned potential PET-OMat, first guess at the structure, which DFT may not use (60 atoms): 17 s on 4 vCPUs (Intel Xeon).", "r²SCAN+rVV10 single point, 27 runs: from 10 s (60 atoms, 18 k-points, light settings) to 1.9 min (60 atoms, 72 k-points, spin-polarised) on 16 vCPUs (AMD EPYC), summing to 17 min.", "r²SCAN+rVV10 relaxation, 2 runs (60 atoms, spin-polarised, 10 steps): 61 s (12 k-points) and 76 s (18 k-points) on 16 vCPUs (AMD EPYC).", "r²SCAN+rVV10 single point with band energies, 2 runs (60 atoms, 72 k-points, spin-polarised): 86 s (bands at 54 k-points) and 1.7 min (bands at 14 k-points) on 16 vCPUs (AMD EPYC).", "Together these used 5.9 vCPU-hours."]}}